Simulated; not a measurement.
{"formula": "HfNiAu", "space_group": "Cmcm", "property": "plasma frequency and Fermi velocity", "method": {"name": "r²SCAN", "program": "The DFT code and BoltzTraP2 26.3.1", "known_error": "In our tests on 28 metals, its plasma frequencies missed the measured ones by 13% in the median and were mostly too high, most of all in the magnets Fe and FeSn, at 1.7 and 2.6 times the measured."}, "notes": ["BoltzTraP2 interpolated the bands from 345 irreducible k-points. The sums over the Fermi surface are at 300 K, without spin–orbit coupling. The plasma frequency is Drude's, unscreened. All electrons are taken to have one mean free path λ, which isn't calculated. Correlations that make electrons heavier are left out."], "values": {"plasma_frequency_eV": 4.31, "rms_fermi_velocity_1e5_m_per_s": 6.02, "resistivity_times_mean_free_path_1e-16_ohm_m2": 16.5, "lowest_plasma_frequency_eV": 3.79, "highest_plasma_frequency_eV": 4.6, "resistivity_times_mean_free_path_along_best_axis_1e-16_ohm_m2": 14.3, "resistivity_times_mean_free_path_along_worst_axis_1e-16_ohm_m2": 20.8}, "structure": {"cell": {"a": 4.83, "b": 8.378, "c": 4.827}, "sites": [["Hf", "4c", 0, 0.2411, 0.25], ["Ni", "4c", 0, 0.9111, 0.25], ["Au", "4c", 0, 0.5829, 0.25]], "relaxed_in": "r²SCAN", "starting_structure": "a calculated one from the Alexandria database"}, "ground_state": {"method": "r²SCAN", "program": "dft", "energy_above_hull_meV_per_atom": 70, "magnetic_order": "none"}, "notes_on_the_results": {"notes": ["The plasma frequency is 4.60 eV along c, 4.50 along a and 3.79 along b, with a root mean square of 4.31. On their own k-mesh, these sums have 0.32 states per eV and atom at the Fermi level.", "The resistivity times λ is 14.3 × 10⁻¹⁶ Ω m² along c, 15.6 along a and 20.8 along b, with a harmonic mean of 16.5."]}, "run_times": {"this_property": ["r²SCAN single point with band energies, 2 runs (6 atoms, 448 k-points): 28 s (bands at 137 k-points) and 58 s (bands at 320 k-points) on 4 vCPUs (Intel Xeon).", "r²SCAN single point with band energies (6 atoms, 448 k-points, bands at 345 k-points): 14 s on 16 vCPUs (Intel Xeon).", "BoltzTraP2, band interpolation and Boltzmann transport, 2 runs (6 atoms, 2 bands): 5 s (137 irreducible k-points) and 6 s (345 irreducible k-points) on 4 vCPUs (AMD EPYC).", "Together these used 10 vCPU-minutes."]}}